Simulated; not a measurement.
{"formula": "K3Mg2SnCl9", "space_group": "P-3m1", "property": "relaxed structure and formation energy", "method": {"name": "r²SCAN+rVV10", "program": "dft"}, "notes": ["A learned potential took the relaxation's first steps, and DFT finished it. No distortion of lower symmetry was looked for, except any that an order of spins or orbitals brings, so the crystal may be unstable against one.", "The values with spin–orbit coupling rest on a further run, with no atom moved. All the others leave it out.", "The hull is built from a list of measured and predicted phases of these elements, in the same method. Most of those were relaxed by a learned potential and then loosely by DFT, which in a few left the potential's cell as it was.", "A label such as K1 counts that element's sites, in the structure's order.", "The formation energy is relative to bcc K, hcp Mg, grey Sn and Cl₂ molecules.", "Our list of phases has no other structure of this formula, so none was compared.", "The gap of a halide in r²SCAN+rVV10 is typically 25 to 35% too narrow, by our tests.", "With spin–orbit coupling a gap in r²SCAN+rVV10 is usually too narrow, so it needn't be nearer the real one than the gap without."], "values": {"formation_energy_eV_per_atom": -2.02, "energy_above_hull_meV_per_atom": 65, "cohesive_energy_eV_per_atom": 3.46, "band_gap_eV": 3.75, "gap_is_direct": false, "least_direct_gap_eV": 3.99, "density_g_per_cm3": 2.47, "volume_Å3_per_atom": 27.05, "magnetic_order": "none", "formation_energy_with_spin_orbit_eV_per_atom": -2.018, "band_gap_with_spin_orbit_eV": 3.64, "least_direct_gap_with_spin_orbit_eV": 3.92, "dimensions_of_bonding": 3, "is_polar": false, "nearest_neighbours_Å": {"Mg–Cl": 2.45, "Sn–Cl": 2.75, "K–Cl": 3.39}, "neighbours": {"K1": "12 Cl (6 at 3.54 and 6 at 3.58 Å) [KCl₁₂ cuboctahedron]", "K2": "9 Cl (3 at 3.39 and 6 at 3.58 Å) [3 more Cl at 4.16 Å]", "Mg": "6 Cl (3 at 2.45 and 3 at 2.51 Å) [MgCl₆ octahedron]", "Sn": "6 Cl at 2.75 Å [SnCl₆ octahedron, angles 84 to 96°]", "Cl1": "2 Mg at 2.51 Å (180° apart) and 4 K (2 at 3.39 and 2 at 3.58 Å)", "Cl2": "1 Mg at 2.45 Å, 1 Sn at 2.75 Å and 3 K (1 at 3.54 and 2 at 3.58 Å)"}, "lowest_mixture_of_other_formulas": [{"formula": "KMgCl3", "space_group": "Pnma", "share_of_atoms": 0.611, "formation_energy_eV_per_atom": -2.292, "structure_is_from": "Alexandria"}, {"formula": "KSn2Cl5", "space_group": "I4/mcm", "share_of_atoms": 0.267, "formation_energy_eV_per_atom": -1.514, "structure_is_from": "the Materials Project"}, {"formula": "K4MgCl6", "space_group": "R-3c", "share_of_atoms": 0.122, "formation_energy_eV_per_atom": -2.296, "structure_is_from": "Alexandria"}], "energy_above_that_mixture_meV_per_atom": 65}, "structure": {"cell": {"a": 7.151, "c": 9.162}, "sites": [["K", "1a", 0, 0, 0], ["K", "2d", "1/3", "2/3", 0.2932], ["Mg", "2d", "1/3", "2/3", 0.8448], ["Sn", "1b", 0, 0, 0.5], ["Cl", "3e", 0.5, 0, 0], ["Cl", "6i", 0.1715, 0.8285, 0.691]], "relaxed_in": "r²SCAN+rVV10", "before_relaxation": {"source": "a calculated one from the Alexandria database", "space_group": "P-3m1", "cell": {"a": 7.281, "c": 9.287}, "sites": [["K", "1a", 0, 0, 0], ["K", "2d", "1/3", "2/3", 0.2902], ["Mg", "2d", "1/3", "2/3", 0.843], ["Sn", "1b", 0, 0, 0.5], ["Cl", "3e", 0.5, 0, 0], ["Cl", "6i", 0.1718, 0.8282, 0.6901]]}}, "notes_on_the_results": {"notes": ["Through its 6 Cl, Mg shares corners with 3 Mg (Mg–Cl–Mg 180°) and 3 Sn. Through its 6 Cl, Sn shares corners with 6 Mg. That count leaves out K.", "No moments survive from a start with parallel spins.", "The band gap is indirect, from K to A. The least direct gap lies at M."], "on_the_method": {"known_error": "On compounds with a large volume per atom in our tests, it missed measured formation enthalpies by 0.06 eV per atom and volumes by 1.7% on average. Its competing phases and elements may have used any of our builds. Put on one zero, their energies agreed within 0.13 meV per atom in nine of ten, but about one magnetic run in fifty ended in another state."}}, "run_times": {"relaxation_and_ground_state": ["The learned potential PET-MAD, first guess at the structure, which DFT may not use (15 atoms): 12 s on 4 vCPUs (AMD EPYC).", "r²SCAN+rVV10 single point, 2 runs (15 atoms): 14 s (18 k-points) and 24 s (36 k-points, spin-polarised) on 4 vCPUs (Intel Xeon).", "r²SCAN+rVV10 relaxation, 2 runs (15 atoms): 8 s (36 k-points, 6 steps) and 11 s (108 k-points, 2 steps) on 16 vCPUs (Intel Xeon).", "r²SCAN+rVV10 single point with band energies (15 atoms, 36 k-points, bands at 25 k-points): 9 s on 16 vCPUs (Intel Xeon).", "r²SCAN+rVV10 single point with band energies (15 atoms, 36 k-points, bands at 12 k-points): 19 s on 4 vCPUs (Intel Xeon).", "r²SCAN+rVV10+SOC single point with band energies, 2 runs (15 atoms, 18 k-points): 11 s (bands at 8 k-points) and 20 s (with a search for the band edges over many further k-points) on 16 vCPUs (Intel Xeon).", "Together these used 20 vCPU-minutes."]}}